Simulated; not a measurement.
{"formula": "La2Ir3AgGe4", "space_group": "P-4m2", "property": "Bader charges", "method": {"name": "r²SCAN, with Bader's analysis of the density", "program": "our DFT code", "known_error": "In our tests on over 100 crystals, our DFT code's and VASP's mean charges of an element differed by 0.01 e in the median, and by about 0.3 e at most, in perchlorates, where our DFT code's match a calculation with all the electrons."}, "notes": ["Sites are numbered by element in the order of the structure's list, and are given only where an element's atoms differ by 0.05 e or more.", "A Bader charge is not an oxidation state: in a salt it's usually smaller, and in an alloy it also counts how the atoms share the space.", "Our own script averages the atoms' charges, and gives any maximum of the density on a bond between two like atoms of a non-metal or metalloid to those atoms.", "Electrons between the atoms, as in an electride, count as an atom's unless the density has a maximum there.", "The values leave out spin–orbit coupling."], "structure": {"cell": {"a": 4.372, "c": 10.099}, "sites": [["La", "2g", 0, 0.5, 0.2603], ["Ir", "1a", 0, 0, 0], ["Ir", "2g", 0, 0.5, 0.6214], ["Ag", "1b", 0.5, 0.5, 0], ["Ge", "1c", 0.5, 0.5, 0.5], ["Ge", "1d", 0, 0, 0.5], ["Ge", "2g", 0, 0.5, 0.863]], "relaxed_in": "r²SCAN", "starting_structure": "a calculated one from the Alexandria database"}, "values": {"mean_charges_e": {"La": 1.62, "Ir": -1.2, "Ag": -0.2, "Ge": 0.14}, "charges_of_unlike_sites_e": {"Ir1": -1.0, "Ir2": -1.3, "Ge1": 0.24, "Ge2": 0.24, "Ge3": 0.03}, "mean_basin_volumes_Å3": {"La": 20.8, "Ir": 23.1, "Ag": 18.4, "Ge": 15.9}}, "ground_state": {"method": "r²SCAN", "program": "our DFT code", "energy_above_hull_meV_per_atom": 61, "magnetic_order": "none"}, "run_times": {"this_property": ["Our DFT code, r²SCAN single point with Bader charges (10 atoms, 486 k-points): 44 s on 4 vCPUs (AMD EPYC)."]}}